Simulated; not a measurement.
{"formula": "SrPd4Sn12", "space_group": "Im-3", "property": "electric field gradients and quadrupole couplings", "method": {"name": "r²SCAN", "program": "our DFT code", "known_error": "In our tests on 74 crystals, 83 quadrupole couplings of various elements lay typically 10% from the measured ones, and within 25% four times in five, though small ones can be far off."}, "notes": ["The gradients are for atoms at rest. Vzz is the tensor's principal value of largest size. A coupling is the size of eQVzz/h, for the isotope's tabulated quadrupole moment Q (Stone, IAEA, INDC(NDS)-0833, 2021).", "Spin–orbit coupling is left out, which can move the gradients at and beside Sn. In our tests it moved some heavy elements' by next to nothing, and Bi's in Bi₂Se₃ by over half.", "The gradient at Pd is what is left of large parts that cancel. In our repeats of gradients over 0.3 × 10²¹ V/m² that passed our other checks, our DFT code's and VASP's sizes differed by over a quarter at 3 of 36 sites of Pd and 12 of 55 of Pt.", "The remaining notes are on the crystal's structure and ground state.", "r²SCAN puts grey tin, the reference for Sn, about 0.1 eV per atom too far below white tin, the metal (against the real difference in Mehl et al., arXiv:2010.07168). So a metal's formation energy can be about 0.1 eV too high for each Sn atom, as our fit to measured intermetallics also finds, with a wide scatter. That changes its energy above the hull only where elemental Sn is a competing phase."], "caution": "Some of these results are doubtful; see the notes after them.", "structure": {"cell": {"a": 9.481}, "sites": [["Sr", "2a", 0, 0, 0], ["Pd", "8c", 0.25, 0.25, 0.25], ["Sn", "24g", 0, 0.1604, 0.3455]], "relaxed_in": "r²SCAN", "starting_structure": "a calculated one from the Alexandria database"}, "values": {"sites": {"Sr": {"Vzz_1e21_V_per_m2": 0.0}, "Pd": {"Vzz_1e21_V_per_m2": 1.03, "asymmetry": 0.0, "Vzz_axis": "along ⟨111⟩", "isotope": "105Pd", "quadrupole_coupling_size_MHz": 16.5, "highest_NQR_line_MHz": 4.94}, "Sn": {"Vzz_1e21_V_per_m2": 9.31, "asymmetry": 0.57}}}, "ground_state": {"method": "r²SCAN", "program": "our DFT code", "energy_above_hull_meV_per_atom": 32, "magnetic_order": "none"}, "notes_on_the_results": {"notes": ["Among the atoms of Pd, Vzz lies along 4 different directions.", "By Löwdin's projections, Pd's d orbitals hold 9.31 electrons, and dxy + dx²−y² − (dxz + dyz)/2 − dz² is −0.05, with z along the axis of Vzz. These counts move charge from anions to cations, so they compare only between sites with like neighbours, and to about 0.03 electron. A positive imbalance makes Vzz more positive, but uneven p orbitals, which aren't counted, often outweigh it.", "At Sn, a coarser mesh of k-points may change the gradient by up to a quarter, or by 0.04 × 10²¹ V/m² where it is small."]}, "run_times": {"this_property": ["Our DFT code, r²SCAN single point with electric field gradients (17 atoms, 8×8×8 k-mesh): 10 s on 16 vCPUs (AMD EPYC).", "Our DFT code, r²SCAN single point with electric field gradients (17 atoms, 6×6×6 k-mesh): 27 s on 4 vCPUs (Intel Xeon).", "Our DFT code, r²SCAN single point (17 atoms, 6×6×6 k-mesh): 48 s on 4 vCPUs (Intel Xeon).", "Together these used 7.7 vCPU-minutes."]}}